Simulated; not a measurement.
{"formula": "Hf2Ti3In3", "space_group": "Immm", "property": "altermagnetism and spin splitting", "method": {"name": "r²SCAN", "program": "dft", "known_error": "Its classing of a given order agreed with a second analysis for all 137 antiferromagnets in our tests, so it is as sure as the calculated order and structure."}, "notes": ["In the calculated order, spins are parallel out to 4.22 Å, and opposed in all of the Ti1–Ti1 pairs at 4.30 Å and in all of the Ti2–Ti2 pairs at 4.30 Å. An element's sites are numbered as they come in the structure. The real crystal's pattern can be another.", "The values leave out spin–orbit coupling.", "The remaining notes are on the crystal's structure and ground state.", "r²SCAN can give a metal moments that are too large, or that the real one lacks, and can choose the wrong order."], "values": {"is_altermagnet": false, "largest_spin_moment_within_a_sphere_μB": 1.02}, "structure": {"cell": {"a": 4.301, "b": 4.225, "c": 17.641}, "sites": [["Hf", "4i", 0, 0, 0.2459], ["Ti", "2a", 0, 0, 0], ["Ti", "4j", 0.5, 0, 0.3803], ["In", "2c", 0.5, 0.5, 0], ["In", "4j", 0.5, 0, 0.1243]], "relaxed_in": "r²SCAN", "starting_structure": "a calculated one from the Alexandria database"}, "ground_state": {"method": "r²SCAN", "program": "dft", "energy_above_hull_meV_per_atom": 13, "magnetic_order": "antiferromagnetic"}, "notes_on_the_results": {"notes": ["It isn't an altermagnet, since a translation takes one spin's atoms to the other's, which makes the two spins' bands the same at every k-point. None of the orders that were searched is one."]}}